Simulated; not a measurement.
{"material": "amorphous Sb₁₈Te₄₈.₄Se₃₃.₆", "family": "chalcogenide glasses", "design": {"Ge": 0, "As": 0, "Sb": 18, "Si": 0, "Ga": 0, "chalcogens": {"Te": 59, "Se": 41}}, "nominal_atomic_percent": {"Sb": 18, "Te": 48.38, "Se": 33.62}, "method": "One small cell of this glass, which a learned potential quenched from the melt. r²SCAN-D3 in the DFT code relaxed the atoms without spin, in a cell whose volume the potential had set, and HSE06 was run on the result. A gap lies between a cell's highest filled and lowest empty levels at Γ. The gap without tail states leaves about four orbitals per hundred atoms out of each band. The formation energy is from the elements' crystals, with no correction. The quench is many orders of magnitude faster than any real melt's, and the glass has no hydrogen or pores, so a deposited film may be denser or lighter. This composition may crystallise or unmix when it is really melted. In tests r²SCAN-D3 lowered the potential's resting cells by 20 to 75 meV/atom, so the potential's structures are approximate. No glass with Sb and without Ge was compared with measurements. In such selenides this potential has given Sb four Se at 2.72 Å, where measured Ge–Ga–Sb–Se glasses have three at 2.58 Å, so this network may be its artefact.", "check_against_measurements": "None of these values has been checked against measurements.", "atoms_in_the_cell": {"Sb": 14, "Se": 26, "Te": 37}, "shows_crystalline_order": false, "formation_energy_ev_per_atom": -0.013, "r2scan_gap_ev": 0.26, "r2scan_gap_without_tail_states_ev": 0.821, "hse06_gap_ev": 0.417, "hse06_gap_without_tail_states_ev": 1.098, "relaxation": {"converged": true, "steps": 13, "energy_change_ev": -2.777, "largest_force_left_ev_per_angstrom": 0.041}, "structure_from_the_learned_potential": {"cubic_cell_side_angstrom": 13.682, "positions_angstrom": {"Sb": [[11.731, 3.857, 8.055], [0.804, 10.81, 5.65], [11.202, 7.2, 6.039], [6.541, 8.987, 9.866], [10.516, 7.909, 0.326], [7.985, 11.949, 11.584], [3.411, 9.015, 7.933], [6.732, 5.098, 10.678], [10.406, 11.549, 1.373], [6.118, 12.117, 2.391], [10.345, 5.975, 10.875], [8.701, 9.451, 4.402], [8.771, 13.549, 4.697], [4.191, 8.822, 0.098]], "Se": [[10.681, 1.94, 4.249], [12.248, 9.656, 1.117], [0.134, 3.615, 6.479], [12.43, 6.156, 9.007], [4.63, 0.431, 3.344], [1.757, 7.835, 0.139], [8.329, 10.999, 9.219], [6.697, 11.601, 4.905], [8.308, 9.894, 1.623], [3.374, 10.762, 6.007], [8.383, 6.412, 9.149], [0.573, 8.729, 4.077], [0.763, 12.563, 3.707], [5.797, 8.355, 7.3], [8.282, 5.709, 12.71], [3.981, 9.835, 2.516], [10.444, 11.85, 12.359], [10.265, 7.426, 3.607], [9.41, 1.14, 8.044], [10.709, 8.443, 11.447], [4.968, 6.956, 10.956], [7.187, 9.64, 12.455], [8.272, 0.019, 2.125], [9.306, 8.689, 6.943], [10.125, 4.857, 6.27], [4.471, 10.617, 9.763]], "Te": [[0.508, 10.423, 10.81], [6.825, 3.409, 4.132], [13.583, 1.094, 5.997], [12.592, 9.782, 8.605], [1.256, 7.82, 11.316], [1.193, 3.713, 2.577], [6.069, 1.34, 9.872], [7.203, 2.381, 7.479], [4.319, 4.737, 7.77], [1.528, 2.102, 12.488], [0.086, 0.065, 8.569], [11.356, 12.276, 8.453], [5.089, 4.47, 1.106], [5.759, 7.781, 3.981], [10.785, 11.505, 4.542], [1.641, 6.951, 5.523], [3.906, 0.455, 6.531], [1.989, 4.533, 9.265], [3.438, 11.315, 12.531], [5.333, 0.505, 13.062], [1.873, 11.634, 1.395], [6.963, 2.739, 13.493], [3.001, 5.7, 3.328], [3.678, 3.077, 5.624], [9.337, 3.523, 2.823], [12.077, 1.947, 11.3], [9.261, 1.699, 10.597], [3.335, 1.386, 1.203], [0.001, 12.96, 13.365], [12.469, 0.739, 1.733], [6.995, 5.76, 5.568], [12.6, 5.337, 2.78], [3.344, 0.801, 9.206], [12.35, 5.703, 0.057], [10.761, 2.23, 0.1], [6.688, 6.776, 1.482], [3.049, 4.358, 11.832]]}}, "structure_relaxed_by_dft": {"cubic_cell_side_angstrom": 13.682, "positions_angstrom": {"Sb": [[11.731, 3.83, 7.974], [0.712, 10.987, 5.486], [11.041, 6.986, 5.798], [6.874, 8.717, 9.955], [10.517, 8.135, 0.422], [7.889, 11.754, 11.732], [3.418, 9.043, 8.252], [7.318, 5.005, 10.949], [10.192, 11.782, 1.523], [6.125, 12.143, 2.259], [10.885, 6.121, 10.849], [8.536, 9.519, 4.498], [8.575, 0.059, 4.687], [4.392, 8.705, 13.515]], "Se": [[10.684, 1.849, 4.089], [12.085, 9.938, 1.474], [13.669, 3.608, 6.194], [12.626, 6.144, 8.825], [4.744, 0.733, 3.302], [1.881, 7.773, 13.596], [8.459, 10.863, 9.372], [6.524, 11.713, 4.782], [8.103, 10.13, 1.674], [3.203, 10.617, 6.159], [8.671, 6.658, 9.35], [0.143, 8.711, 4.288], [1.43, 12.506, 3.366], [5.889, 8.699, 7.375], [8.53, 5.641, 13.152], [4.011, 9.739, 2.207], [10.325, 11.841, 12.541], [9.808, 7.26, 3.514], [9.162, 1.193, 8.11], [11.316, 8.503, 11.605], [5.216, 6.543, 10.708], [7.437, 9.267, 12.511], [8.159, 0.234, 2.105], [9.569, 8.76, 6.935], [9.895, 4.707, 6.429], [4.76, 10.633, 9.938]], "Te": [[0.963, 10.269, 10.315], [6.724, 3.524, 4.142], [13.492, 1.048, 5.911], [12.616, 9.751, 8.395], [1.594, 7.595, 11.108], [1.098, 3.805, 2.552], [5.869, 2.014, 10.146], [7.101, 2.769, 7.798], [4.315, 4.737, 7.563], [1.355, 1.814, 12.224], [13.654, 0.251, 8.564], [11.476, 12.214, 8.889], [4.609, 4.691, 0.88], [5.511, 7.713, 4.022], [10.518, 11.669, 4.7], [1.48, 6.967, 5.579], [4.134, 0.4, 6.483], [2.075, 3.667, 8.958], [3.563, 11.226, 12.247], [5.026, 0.8, 13.16], [1.781, 11.143, 1.234], [6.699, 3.045, 0.007], [2.926, 5.827, 3.514], [3.686, 3.002, 5.485], [9.263, 3.557, 2.843], [12.205, 2.015, 11.287], [9.285, 1.368, 10.666], [3.117, 1.346, 1.404], [13.643, 12.911, 13.17], [12.362, 0.564, 1.565], [6.794, 5.823, 5.713], [12.368, 5.13, 2.954], [3.664, 0.568, 9.178], [12.488, 6.105, 0.399], [10.885, 2.419, 0.028], [6.551, 6.679, 1.579], [2.866, 4.288, 11.499]]}}, "run_times": ["a learned potential's quench at 0.5 K/ps in LAMMPS, 4 melts to a run, 4 runs (399 to 401 atoms): 4,435 to 6,741 s each on 4 vCPUs (AMD EPYC).", "a learned potential's quench of 6 small cells in LAMMPS (80 atoms): 266 s on 4 vCPUs (AMD EPYC).", "r²SCAN-D3 relaxation, 6 runs (77 to 80 atoms): 111 to 941 s each on 16 vCPUs (AMD EPYC, Intel Xeon).", "r²SCAN-D3 single point, 6 runs (77 to 80 atoms): 8 to 38 s each on 16 vCPUs (AMD EPYC, Intel Xeon).", "HSE06 single point, 6 runs (77 to 80 atoms): 30 to 93 s each on 16 vCPUs (AMD EPYC, Intel Xeon)."]}